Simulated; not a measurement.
{"formula": "C18H48GeSi4", "space_group": "R3", "property": "band gap under pressure", "method": {"name": "r²SCAN+rVV10, from cells of slightly less and more volume with the shape and atoms relaxed, at 0 K", "program": "dft", "known_error": "In our tests of r²SCAN on nine mostly stiff crystals without moments, the gap's dE/d ln V was on average 1.0 eV from the measured one and its dE/dP 7 meV per GPa, though a soft crystal's error per GPa can be many times that."}, "notes": ["Its molecules, chains or layers are only weakly bound to one another, so the modulus, and any slope per GPa, is rough.", "The remaining notes are on the crystal's structure and ground state.", "In a crystal of molecules, the gap in r²SCAN+rVV10 was typically 35 to 45% narrower than by G₀W₀ in our tests."], "structure": {"cell": {"a": 14.268, "c": 10.678}, "sites": [["Ge", "3a", 0, 0, -0.0027], ["Si", "3a", 0, 0, 0.2229], ["Si", "9b", 0.0598, 0.8864, 0.3083], ["C", "9b", 0.0229, 0.1422, 0.9378], ["C", "9b", 0.0281, 0.8661, 0.4805], ["C", "9b", 0.0515, 0.2622, 0.2898], ["C", "9b", 0.055, 0.1662, 0.8002], ["C", "9b", 0.0856, 0.6717, 0.9036], ["C", "9b", 0.1833, 0.4387, 0.6316], ["H", "9b", -0.0062, 0.1051, 0.7386], ["H", "9b", -0.008, 0.4299, 0.999], ["H", "9b", 0.0147, 0.7483, 0.138], ["H", "9b", 0.0088, 0.642, 0.9535], ["H", "9b", 0.0401, 0.2753, 0.1915], ["H", "9b", 0.0385, 0.8681, 0.7794], ["H", "9b", 0.0554, 0.9422, 0.53], ["H", "9b", 0.0689, 0.8261, 0.5223], ["H", "9b", 0.0635, 0.2443, 0.7737], ["H", "9b", 0.0896, 0.2028, 0.9951], ["H", "9b", 0.1057, 0.4118, 1.0028], ["H", "9b", 0.1045, 0.3715, 0.6028], ["H", "9b", 0.1309, 0.7598, 0.9125], ["H", "9b", 0.1854, 0.1267, 0.4972], ["H", "9b", 0.194, 0.4287, 0.7309], ["H", "9b", 0.185, 0.7547, 0.5807]], "relaxed_in": "r²SCAN+rVV10", "starting_structure": "a measured one from the Crystallography Open Database"}, "values": {"gap_slope_with_pressure_meV_per_GPa": 150, "gap_slope_with_log_volume_eV": -1.53, "least_direct_gap_slope_with_log_volume_eV": -1.79, "hydrostatic_bulk_modulus_GPa": 10.2}, "ground_state": {"method": "r²SCAN+rVV10", "program": "dft", "energy_above_hull_meV_per_atom": 71, "band_gap_eV": 5.0, "magnetic_order": "none"}, "notes_on_the_results": {"notes": ["With 2% less and more volume (steps of 0.02 in ln V), and the shape and atoms relaxed, the pressure changes by +0.23 and −0.18 GPa, which is a bulk modulus of 10.2 GPa. Each 1% of volume changes a by 0.36% and c by 0.28%.", "The r²SCAN+rVV10 gap changes by +31 meV when squeezed and by −30 meV when stretched, so dE/d ln V is −1.53 eV and dE/dP is 149.7 meV per GPa.", "The least direct gap changes by +37 meV when squeezed and by −35 meV when stretched, so its dE/d ln V is −1.79 eV and its dE/dP is 174.6 meV per GPa."]}, "run_times": {"this_property": ["r²SCAN+rVV10 relaxation in a fixed cell, 5 runs (71 atoms, 80 k-points): from 25 s (1 step) to 1.8 min (8 steps) on 16 vCPUs, summing to 5.2 min.", "r²SCAN+rVV10 single point with band energies, 3 runs (71 atoms, 3×3×3 k-mesh, bands at 18 k-points): 22 to 29 s each on 16 vCPUs (Intel Xeon), summing to 74 s.", "Together these used 1.7 vCPU-hours."]}}